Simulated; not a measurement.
{"step": "CH3CH2C* → CH3CHC* + H*", "face": "TiN(100)", "about": "Part of a network of reactions for the thermal atomic layer deposition of TiN on itself. The slab was cut from the crystal at rev-vdW-DF2's lattice (a = 4.230 Å), and is 6.4 Å thick, with its lowest 50% of atoms held and N and Ti outermost. In rev-vdW-DF2 it had the lowest surface energy of 6 endings with the film's own formula, of 6 low-index faces that aren't polar, each in its smallest cell. In rev-vdW-DF2's tests of this slab with Cl, CO and an adatom, a finer k-mesh than the energies' moved an energy of adsorption by up to 0.03 eV (1.4%), a wider cell (where the site was the same) by 0.010 eV (0.5%), and more held layers by 0.12 eV (6.2%), where the percentages are of those energies' mean size. Its low work function can bring the program's warning of density in the vacuum, but 7.5 Å more vacuum moved the energies of NH₃, NH₂ and Br by under 0.001 eV (0.1% of their binding). Vibrations are taken on a rigid slab, so by the reduced mass the stretch of a bond to one of its N, other than H's, can be a quarter or more too low.", "method": "Plane-wave PAW DFT in our DFT code. rev-vdW-DF2 made the structures and vibrations, from starts that learned potentials proposed, and r²SCAN+rVV10, optB88-vdW and RPBE are single points on those structures. optB88-vdW is close kin to rev-vdW-DF2, so their agreement shows little, and RPBE has no dispersion, so it binds large fragments too weakly. A star marks what is adsorbed. Each fragment is alone in its cell on a clean face, where a film that grows is crowded and rough. Energies are electronic, with no zero-point energy unless they say so. The slab is Ti48N48, with its lowest 48 atoms held, in a cell of 1.07 nm² by 25 Å, with a dipole correction. Its k-mesh is 2×2 shifted for structures and 3×3 for energies, which are extrapolated from a Gaussian smearing of 0.2 eV. Each energy had a search for lower electronic states. rev-vdW-DF2's also tested for a magnet, and the other methods have spin only where it found one. Wavenumbers are with the slab held still, so by the reduced mass the stretch of a bond to one of its atoms is too low, by up to about half where that atom is much the lighter. Reactants and products are each at their lowest found, and apart, from runs that aren't among those timed here. Atoms count as bonded within 1.22 times the sum of their covalent radii plus 0.1 Å, and hollows of different stacking aren't told apart.", "search": "The learned potential PET-MAD began 18 scans and 40 guesses with the bonds half made, and refined the lowest, which it also tried at 24 other places. Another learned potential climbed from 32 copies of the lowest tops. DFT tried 2 of the lowest paths, and a lower one may exist. Moves between sites and conformers are taken to be faster than the step. One calculator jumped between all these structures, which is the likely cause of any warning on its trajectory's energy.", "known_errors": ["Against 15 barriers of small molecules on Ru, Rh, Ir and NiAl, derived from measurements (three are those of functionals that match molecular beams, one of them RPBE), the mean absolute error was 0.41 eV (46% of the mean size) in rev-vdW-DF2, 0.50 (55%) in r²SCAN+rVV10, 0.35 (39%) in optB88-vdW and 0.16 (18%) in RPBE. On average rev-vdW-DF2 put the 7 from the gas 0.56 eV (77%) too low, the 5 splittings on the surface 0.29 eV (31%) too low and the 3 recombinations 0.28 eV (22%) too high. In rev-vdW-DF2, 29 differences between them of over 0.2 eV (0.87 on average) were 58% off, and 86% had the right sign. So rev-vdW-DF2 missed our pass mark (0.2 eV and 25%, with differences under 50% off and 85% right in sign). RPBE met it. Trends between faces are barely tested. No measured case had a halogen, a precursor or a large ligand, or was on Mo or a silicide.", "A random 162 steps were searched again on PET-MAD alone, about three times as hard and from another seed. In rev-vdW-DF2 its top was over 0.1 eV lower (about 14% of a typical barrier) in 24, and that much higher in 11. Only 10 of the lower ones were converged saddles that lead to the products, and those were at most 0.5 eV lower.", "As a test of the program alone, VASP made r²SCAN+rVV10 single points on the same structures for 1099 steps of smaller fragments without spin. Its barriers differed from our DFT code's by a mean 0.004 eV (0.6% of their mean size), and by at most 0.03."], "outcome": "The top is a saddle that was converged on DFT's forces, with a negative curvature along its mode. DFT relaxations from its two sides gave the structures before and after it. Those could stop at 0.05 eV/Å, so either may be a shelf and no true minimum.", "top_above_the_reactants_eV": {"rev-vdW-DF2": 0.95, "r²SCAN+rVV10": 0.98, "optB88-vdW": 0.94, "RPBE": 0.93, "range": "0.05 eV, 5% of their mean size (0.04 eV without RPBE)"}, "reaction_energy_eV": {"rev-vdW-DF2": 0.55, "r²SCAN+rVV10": 0.51, "optB88-vdW": 0.49, "RPBE": 0.46, "range": "0.09 eV, 18% of their mean size (0.06 eV without RPBE)", "signs": "agree"}, "rates": {"about": "By transition-state theory, at kT/h over the highest in free energy of the top and the two sides, with no tunnelling, diffusion or count of equivalent paths. Where two fragments meet, a constant is per site, and is to be multiplied by both coverages. The adsorbate's atoms vibrate harmonically on a rigid slab, with imaginary modes and those under 50 cm⁻¹ raised to that, which understates the entropy of what is loosely bound.", "°C": [200, 300, 400], "forward": {"rev-vdW-DF2_zero_point_change_to_the_top_eV": -0.14, "rev-vdW-DF2_prefactor_over_the_top_at_300_°C_per_s": "4.5e+12", "log10_rate_constant_per_s": {"rev-vdW-DF2": [4.0, 5.5, 6.7], "r²SCAN+rVV10": [3.7, 5.3, 6.4], "optB88-vdW": [4.1, 5.6, 6.7], "RPBE": [4.2, 5.7, 6.8], "range": [0.5, 0.4, 0.4], "range_without_RPBE": [0.4, 0.3, 0.3]}}, "backward": {"rev-vdW-DF2_zero_point_change_to_the_top_eV": 0.01, "rev-vdW-DF2_prefactor_over_the_top_at_300_°C_per_s": "3.1e+12", "log10_rate_constant_per_s": {"rev-vdW-DF2": [8.2, 8.9, 9.5], "r²SCAN+rVV10": [7.4, 8.3, 8.9], "optB88-vdW": [7.7, 8.5, 9.1], "RPBE": [7.4, 8.3, 9.0], "range": [0.8, 0.6, 0.6], "range_without_RPBE": [0.8, 0.6, 0.6]}}}, "in_rev-vdW-DF2": {"apart": {"CH3CH2C*": "C to 1 N and 2 Ti", "CH3CHC*": "C to 1 N and 2 Ti; C to 1 Ti", "H*": "H to 1 Ti"}, "along_the_path": {"before": {"eV_against_the_top_on_the_structures_mesh": -0.87, "parting_C2–H4_Å": 1.11, "bonded": "C to 1 N and 2 Ti"}, "top": {"eV_against_the_top_on_the_structures_mesh": 0.0, "parting_C2–H4_Å": 1.88, "bonded": "C to 1 N and 2 Ti; C to 1 Ti; H to 1 Ti"}, "after": {"eV_against_the_top_on_the_structures_mesh": -0.01, "parting_C2–H4_Å": 2.19, "bonded": "C to 1 N and 2 Ti; C to 1 Ti; H to 1 Ti"}}, "at_the_top": {"bonds_to_the_slab_Å": {"C1–N(s)": [1.41], "C1–Ti(s)": [2.09, 2.27], "C2–Ti(s)": [2.46], "H4–Ti(s)": [1.76]}, "own_bonds_Å": {"C1–C2": 1.39, "C2–H3": 1.1, "C2–C5": 1.51, "C5–H6": 1.1, "C5–H7": 1.1, "C5–H8": 1.1}, "bader_charge_e": -0.47, "bader_charges_e": {"C1": -0.12, "C2": -0.07, "H3": 0.0, "H4": -0.33, "C5": 0.05, "H6": 0.0, "H7": -0.0, "H8": 0.0}, "work_function_eV": {"clean": 3.17, "with_it": 3.29}, "d_band_centre_of_the_bonded_atoms_when_clean_eV": 0.79, "largest_move_of_a_slab_atom_Å": 0.32, "wavenumbers_cm-1": "182i 90 143 187 324 363 425 470 582 762 905 959 1030 1089 1241 1354 1407 1432 1447 1509 2934 2938 2993 3024", "structure_Å": "C1 0.00 0.00 1.24; C2 0.55 0.72 2.29; H3 0.28 1.78 2.42; H4 2.28 1.26 1.82; C5 0.99 0.01 3.55; H6 1.74 0.59 4.10; H7 0.12 -0.16 4.21; H8 1.42 -0.97 3.30; Ti(s) 1.76 0.95 0.16; Ti(s) 0.07 -1.64 -0.06; N(s) -0.43 0.61 0.05"}}, "run_times": ["a search for a fragment's poses with the learned potential PET-MAD (104 atoms): 492 s on 16 vCPUs (AMD EPYC).", "a search for a step's saddles with the learned potential PET-MAD (104 atoms): 918 s on 16 vCPUs (AMD EPYC).", "rev-vdW-DF2 search for a saddle and its ends in our DFT code, with the learned potential PET-MAD choosing the steps (104 atoms): 800 s on 16 vCPUs (Intel Xeon).", "rev-vdW-DF2 relaxation of a slab in our DFT code (96 atoms): 72 s on 16 vCPUs (Intel Xeon).", "rev-vdW-DF2 single point on a slab in our DFT code, with a search for lower electronic states, 3 runs (96 to 104 atoms): 53 to 620 s each on 16 vCPUs (AMD EPYC, Intel Xeon).", "r²SCAN+rVV10 single point on a slab in our DFT code, with a search for lower electronic states, 2 runs (96 to 104 atoms): 141 to 340 s each on 16 vCPUs (AMD EPYC, Intel Xeon).", "optB88-vdW single point on a slab in our DFT code, with a search for lower electronic states, 2 runs (96 to 104 atoms): 53 to 113 s each on 16 vCPUs (AMD EPYC, Intel Xeon).", "RPBE single point on a slab in our DFT code, with a search for lower electronic states, 2 runs (96 to 104 atoms): 104 to 125 s each on 16 vCPUs (Intel Xeon).", "searches for saddles and their ends with a learned potential, and not DFT (104 atoms): 18 s on one shared H100.", "rev-vdW-DF2 force constants of an adsorbate by finite differences in our DFT code, 2 runs (104 atoms): 336 to 636 s each on 16 vCPUs (Intel Xeon)."]}